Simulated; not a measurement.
{"material": "Cd(0001) on Pt₂Si(112) (ThH₂ structure)", "family": "metal films on silicides and a germanide", "design": {"metal": "Cd(0001)", "substrate": "Pt2Si(112)"}, "interface": "Cd(0001) on Pt₂Si(112) (ThH₂ structure)", "metal_structure": "hcp", "model": "A clean film on a clean face, at 0 K. It is strained to a common cell with at least six of its atoms to a layer, and never to a smaller one or a multiple of that, even where the two lattices match, so it usually meets the face at many different sites. The work of adhesion is the work to part them, or twice the metal's surface energy if that is less. The contact angle follows from it by the Young–Dupré equation.", "method": "r²SCAN+rVV10 with PAW at 450 eV, in the DFT code. The learned potential PET-MAD searched for the face's reconstruction and the film's placing, and DFT relaxed the lowest that it found, with the ceramic's lower half held and the film's outer layers rigid. There is no dipole correction. Each material's crystal and surface energy, and an insulator's band edges, were calculated once beforehand, and aren't among this design's timed runs.", "check_against_measurements": {"summary": "No measurement of wetting was found for these crystals, so the values are unchecked. On insulating oxides and halides, the same method's changes were 0.73 J/m² off, against 0.84 for predicting none.", "properties": {}}, "caution": "Some of these results are doubtful; see the notes after them.", "work_of_adhesion_J_per_m2": 0.92, "work_to_part_J_per_m2": 1.76, "work_to_part_before_sides_relax_J_per_m2": 2.14, "work_to_part_by_PET_MAD_J_per_m2": 1.58, "given_back_as_sides_relax_J_per_m2": {"film": 0.27, "ceramic": 0.1}, "contact_angle_degrees": 0, "metal_surface_energy_J_per_m2": 0.46, "ceramic_surface_energy_mean_of_both_faces_J_per_m2": 1.81, "first_layer_above_highest_ceramic_atom_angstrom": 2.44, "first_layer_to_nearest_ceramic_atom": {"Cd–Si": {"least_angstrom": 2.92, "mean_angstrom": 3.3, "film_atoms": 12, "film_atoms_near_the_least": 9, "near_means_within_angstrom": 0.35}, "Cd–Pt": {"least_angstrom": 2.76, "mean_angstrom": 2.94, "film_atoms": 12, "film_atoms_near_the_least": 10, "near_means_within_angstrom": 0.35}}, "in_the_top_angstrom_of_a_cell_of_the_bare_face": "1 Si and 2 Pt", "area_angstrom2": 90.5, "film_principal_strains": [0.0545, -0.0629], "angle_as_laid_between_film_shortest_in_plane_bond_and_face_shortest_repeat_degrees": 27.2, "k_mesh": [5, 2, 1], "crystals": ["Pt₂Si is indexed in I4/mmm, with a = 3.935 Å, c = 5.933 Å, as DFT relaxed it. It started from the Crystallography Open Database's entry 1539010, which PET-MAD relaxed first."], "structure_relaxed_by_PET_MAD": {"cell_angstrom": [[-5.564, 0.0, 0.0], [0.0, -16.268, 0.0], [0.0, 0.0, 30.254]], "elements": ["Si", "Si", "Si", "Si", "Pt", "Pt", "Pt", "Pt", "Pt", "Pt", "Pt", "Pt", "Si", "Si", "Si", "Si", "Pt", "Pt", "Pt", "Pt", "Pt", "Pt", "Pt", "Pt", "Si", "Si", "Si", "Si", "Pt", "Pt", "Pt", "Pt", "Pt", "Pt", "Pt", "Pt", "Pt", "Pt", "Pt", "Pt", "Pt", "Pt", "Pt", "Pt", "Si", "Si", "Si", "Si", "Pt", "Pt", "Pt", "Pt", "Pt", "Pt", "Pt", "Pt", "Si", "Si", "Si", "Si", "Cd", "Cd", "Cd", "Cd", "Cd", "Cd", "Cd", "Cd", "Cd", "Cd", "Cd", "Cd", "Cd", "Cd", "Cd", "Cd", "Cd", "Cd", "Cd", "Cd", "Cd", "Cd", "Cd", "Cd", "Cd", "Cd", "Cd", "Cd", "Cd", "Cd", "Cd", "Cd", "Cd", "Cd", "Cd", "Cd", "Cd", "Cd", "Cd", "Cd", "Cd", "Cd", "Cd", "Cd", "Cd", "Cd", "Cd", "Cd"], "positions_angstrom": [[-2.785, -9.779, 5.5], [-2.785, -5.712, 5.5], [-2.785, -1.645, 5.5], [-2.785, -13.846, 5.5], [-4.129, -11.812, 5.642], [-4.129, -7.745, 5.642], [-4.129, -3.678, 5.642], [-4.129, -15.879, 5.642], [-1.443, -11.812, 5.645], [-1.443, -7.745, 5.645], [-1.443, -3.678, 5.645], [-1.443, -15.879, 5.645], [-0.001, -11.811, 7.542], [-0.001, -7.744, 7.542], [-0.001, -3.677, 7.542], [-0.001, -15.878, 7.542], [-1.387, -9.778, 7.583], [-1.387, -5.711, 7.583], [-1.387, -1.644, 7.583], [-1.387, -13.844, 7.583], [-4.179, -9.777, 7.583], [-4.179, -5.71, 7.583], [-4.179, -1.644, 7.583], [-4.179, -13.844, 7.583], [-2.782, -9.777, 9.574], [-2.782, -5.71, 9.574], [-2.782, -1.643, 9.574], [-2.782, -13.844, 9.574], [-4.173, -11.81, 9.574], [-4.173, -7.743, 9.574], [-4.173, -3.676, 9.574], [-4.173, -15.877, 9.574], [-1.391, -11.81, 9.574], [-1.391, -7.743, 9.574], [-1.391, -3.676, 9.574], [-1.391, -15.877, 9.574], [-1.389, -9.78, 11.6], [-1.382, -5.716, 11.588], [-1.377, -1.656, 11.573], [-1.38, -13.852, 11.572], [-4.182, -9.781, 11.598], [-4.185, -5.718, 11.586], [-4.182, -1.657, 11.574], [-4.187, -13.854, 11.57], [-0.002, -11.806, 11.684], [-0.0, -7.752, 11.716], [-0.001, -3.69, 11.698], [0.002, -15.887, 11.682], [-4.153, -11.845, 13.684], [-4.157, -7.756, 13.724], [-4.139, -3.702, 13.699], [-4.152, -15.902, 13.695], [-1.42, -11.844, 13.682], [-1.417, -7.758, 13.717], [-1.406, -3.715, 13.721], [-1.406, -15.9, 13.693], [-2.788, -9.787, 13.594], [-2.782, -5.758, 13.549], [-2.776, -1.655, 13.535], [-2.786, -13.878, 13.537], [-4.199, -10.836, 16.309], [-6.938, -10.824, 16.297], [-5.577, -13.765, 15.182], [-4.22, -16.007, 16.582], [-8.324, -13.429, 16.425], [-7.015, -16.098, 16.592], [-5.548, -18.122, 15.178], [-4.291, -21.596, 16.014], [-8.304, -18.91, 16.278], [-6.999, -21.657, 16.087], [-5.586, -24.388, 16.124], [-8.371, -24.409, 16.333], [-5.641, -10.059, 19.021], [-8.424, -10.046, 19.122], [-7.022, -12.761, 19.109], [-5.638, -15.488, 19.234], [-4.262, -12.78, 19.014], [-8.421, -15.518, 19.239], [-7.046, -18.286, 19.128], [-5.655, -20.935, 18.908], [-4.283, -18.276, 18.863], [-8.44, -20.956, 18.794], [-7.034, -23.614, 19.089], [-4.26, -23.618, 19.037], [-4.25, -10.257, 21.968], [-7.032, -10.257, 21.968], [-5.641, -12.968, 21.968], [-4.25, -15.68, 21.968], [-8.423, -12.968, 21.968], [-7.032, -15.68, 21.968], [-5.641, -18.391, 21.968], [-4.25, -21.102, 21.968], [-8.423, -18.391, 21.968], [-7.032, -21.102, 21.968], [-5.641, -23.814, 21.968], [-8.423, -23.814, 21.968], [-5.641, -9.353, 24.754], [-8.423, -9.353, 24.754], [-7.032, -12.064, 24.754], [-5.641, -14.776, 24.754], [-4.25, -12.064, 24.754], [-8.423, -14.776, 24.754], [-7.032, -17.487, 24.754], [-5.641, -20.198, 24.754], [-4.25, -17.487, 24.754], [-8.423, -20.198, 24.754], [-7.032, -22.91, 24.754], [-4.25, -22.91, 24.754]]}, "structure_relaxed_by_DFT": {"cell_angstrom": [[-5.564, 0.0, 0.0], [0.0, -16.268, 0.0], [0.0, 0.0, 30.254]], "elements": ["Si", "Si", "Si", "Si", "Pt", "Pt", "Pt", "Pt", "Pt", "Pt", "Pt", "Pt", "Si", "Si", "Si", "Si", "Pt", "Pt", "Pt", "Pt", "Pt", "Pt", "Pt", "Pt", "Si", "Si", "Si", "Si", "Pt", "Pt", "Pt", "Pt", "Pt", "Pt", "Pt", "Pt", "Pt", "Pt", "Pt", "Pt", "Pt", "Pt", "Pt", "Pt", "Si", "Si", "Si", "Si", "Pt", "Pt", "Pt", "Pt", "Pt", "Pt", "Pt", "Pt", "Si", "Si", "Si", "Si", "Cd", "Cd", "Cd", "Cd", "Cd", "Cd", "Cd", "Cd", "Cd", "Cd", "Cd", "Cd", "Cd", "Cd", "Cd", "Cd", "Cd", "Cd", "Cd", "Cd", "Cd", "Cd", "Cd", "Cd", "Cd", "Cd", "Cd", "Cd", "Cd", "Cd", "Cd", "Cd", "Cd", "Cd", "Cd", "Cd", "Cd", "Cd", "Cd", "Cd", "Cd", "Cd", "Cd", "Cd", "Cd", "Cd", "Cd", "Cd"], "positions_angstrom": [[-2.785, -9.779, 5.5], [-2.785, -5.712, 5.5], [-2.785, -1.645, 5.5], [-2.785, -13.846, 5.5], [-4.129, -11.812, 5.642], [-4.129, -7.745, 5.642], [-4.129, -3.678, 5.642], [-4.129, -15.879, 5.642], [-1.443, -11.812, 5.645], [-1.443, -7.745, 5.645], [-1.443, -3.678, 5.645], [-1.443, -15.879, 5.645], [-0.001, -11.811, 7.542], [-0.001, -7.744, 7.542], [-0.001, -3.677, 7.542], [-0.001, -15.878, 7.542], [-1.387, -9.778, 7.583], [-1.387, -5.711, 7.583], [-1.387, -1.644, 7.583], [-1.387, -13.844, 7.583], [-4.179, -9.777, 7.583], [-4.179, -5.71, 7.583], [-4.179, -1.644, 7.583], [-4.179, -13.844, 7.583], [-2.782, -9.777, 9.574], [-2.782, -5.71, 9.574], [-2.782, -1.643, 9.574], [-2.782, -13.844, 9.574], [-4.173, -11.81, 9.574], [-4.173, -7.743, 9.574], [-4.173, -3.676, 9.574], [-4.173, -15.877, 9.574], [-1.391, -11.81, 9.574], [-1.391, -7.743, 9.574], [-1.391, -3.676, 9.574], [-1.391, -15.877, 9.574], [-1.388, -9.786, 11.583], [-1.386, -5.718, 11.575], [-1.383, -1.657, 11.564], [-1.381, -13.853, 11.559], [-4.185, -9.785, 11.581], [-4.191, -5.72, 11.571], [-4.191, -1.654, 11.558], [-4.187, -13.855, 11.559], [-0.002, -11.806, 11.64], [-0.005, -7.757, 11.662], [-0.006, -3.693, 11.647], [-0.004, -15.888, 11.641], [-4.158, -11.851, 13.626], [-4.165, -7.763, 13.656], [-4.158, -3.706, 13.636], [-4.168, -15.89, 13.649], [-1.415, -11.851, 13.623], [-1.418, -7.759, 13.651], [-1.422, -3.711, 13.642], [-1.406, -15.889, 13.648], [-2.79, -9.792, 13.573], [-2.794, -5.764, 13.533], [-2.79, -1.652, 13.52], [-2.785, -13.87, 13.531], [-4.245, -10.845, 16.257], [-6.989, -10.805, 16.234], [-5.578, -13.74, 15.185], [-4.172, -16.076, 16.516], [-8.354, -13.436, 16.527], [-6.976, -16.079, 16.535], [-5.578, -18.158, 15.157], [-4.241, -21.55, 16.038], [-8.336, -18.893, 16.278], [-6.945, -21.587, 16.058], [-5.592, -24.336, 16.081], [-8.382, -24.363, 16.288], [-5.624, -10.103, 18.919], [-8.406, -10.07, 19.11], [-7.006, -12.786, 19.131], [-5.62, -15.531, 19.163], [-4.247, -12.796, 19.073], [-8.403, -15.564, 19.179], [-7.033, -18.33, 19.115], [-5.629, -20.991, 19.045], [-4.269, -18.31, 18.897], [-8.415, -20.984, 18.661], [-7.014, -23.662, 19.017], [-4.237, -23.665, 19.005], [-4.249, -10.225, 21.896], [-7.031, -10.225, 21.896], [-5.64, -12.936, 21.896], [-4.249, -15.648, 21.896], [-8.422, -12.936, 21.896], [-7.031, -15.648, 21.896], [-5.64, -18.359, 21.896], [-4.249, -21.07, 21.896], [-8.422, -18.359, 21.896], [-7.031, -21.07, 21.896], [-5.64, -23.782, 21.896], [-8.422, -23.782, 21.896], [-5.64, -9.321, 24.682], [-8.422, -9.321, 24.682], [-7.031, -12.032, 24.682], [-5.64, -14.744, 24.682], [-4.249, -12.032, 24.682], [-8.422, -14.744, 24.682], [-7.031, -17.455, 24.682], [-5.64, -20.166, 24.682], [-4.249, -17.455, 24.682], [-8.422, -20.166, 24.682], [-7.031, -22.878, 24.682], [-4.249, -22.878, 24.682]]}, "work_of_adhesion_is_capped": "The calculated work to part is larger than the metal's own work of cohesion, so the work of adhesion is the latter. The work to part is the interface's, and a margin of under about 0.1 J/m² doesn't settle which would break first.", "notes_on_the_results": {"warnings": ["The first layer has been pulled out of shape. For 1 of its 12 Cd, the nearest atom of the film's other layers is 4.22 Å away, against 3.24 Å as it was laid. Parting the film just behind that layer wasn't calculated.", "In every placing that PET-MAD tried, some atom left its layer, so this interface is not abrupt."]}, "run_times": ["search of a film's placings with PET-MAD (108 atoms): 107 s on 16 vCPUs (AMD EPYC).", "r²SCAN+rVV10 relaxation of a slab, 5 runs (48 to 108 atoms): 36 to 1,099 s each on 16 vCPUs (AMD EPYC, Intel Xeon)."]}